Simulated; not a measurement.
{"material": "amorphous SiO₂/largely crystalline HfO₂ with an oxide layer of 75% Dy and 25% Cs", "family": "dipole layers between amorphous silica and largely crystalline hafnia", "design": {"dopant": "Dy", "codopant": "Cs", "share": 25}, "added_cations_1e14_per_cm2": {"Cs": 1.81, "Dy": 5.44}, "method": "Learned potentials made this structure. NEP89 quenched the two films, and PET-MAD relaxed them, and then, with every mass set to 25 u, melted the middle of the stack at 5000 K, held it at 3200 K for 4.5 ps, cooled it to 1400 K in 9 ps and then to 100 K, and relaxed it. r²SCAN in our DFT code at 500 eV (PAW, Γ point, dipole correction) then relaxed it for up to 12 steps, towards 0.12 eV/Å. Atoms tagged 0 stayed where the potentials put them, and those tagged 2 moved as one body. The undoped stacks' and crystalline oxides' values were calculated beforehand in our DFT code, with the same PAW files. A threshold shift is the vacuum step of a blank, which is the same stack with a layer of HfO₂, less this stack's. The learned potential is poor for open 4f shells, so it melted Y in place of Dy, and only the DFT relaxation tells the two apart. There Dy is trivalent, with its 4f electrons held in the core, so their levels are left out of the gap.", "check_against_measurements": "This method missed its check: for six elements, differences between mean shifts were 0.32 V off, where 0.25 was allowed and predicting no change gives 0.44. That supports a large change's direction, and not its size. The other quantities are unchecked. No measured shift was compared for Cs. Measured with Dy alone, in other stacks: about −0.25 V from a 1 nm cap, of which an unknown share reached the interface (Van Elshocht et al., Journal of Vacuum Science and Technology B 27, 209, 2009).", "limits": "There is no silicon channel, gate metal or fixed charge, and the layer was put at the interface by hand. The potentials have no explicit long-range electrostatics. PET-MAD's energies favour large dipoles more than r²SCAN's do, so it probably exaggerates differences between layers. The slab's free faces can set its gap. The melt's height is fixed by an assumed volume for each oxide, which the added thickness mostly repeats.", "note": "This is one small glass. Its step scatters from glass to glass by 0.6 to 1.2 V, depending on the layer, so only the mean of many is a prediction. A state's shares are as our DFT code divides it among the atoms, and another division would give other shares.", "caution": "Some of these results are doubtful; see the notes after them.", "zero_of_the_shifts": "The blank only adds HfO₂ to HfO₂, which should shift nothing, yet its vacuum step lies 0.26 ± 0.05 V from that of the stack with no layer, for an unknown cause. So the zero of these shifts is unsure by about that much, and those from the blank were mostly more negative than the measured ones.", "threshold_shift_of_all_cells_V": {"mean": -0.76, "standard_error": 0.079, "cells": 125, "mean_from_the_stack_with_no_layer": -0.489}, "r2SCAN": {"vacuum_step_hafnia_less_silica_eV": -1.616, "slab_gap_eV": 4.176, "highest_filled_state_shares": {"O": 0.94, "Si": 0.0, "Hf": 0.03, "Dy": 0.02, "Cs": 0.01}, "lowest_empty_state_shares": {"O": 0.38, "Si": 0.0, "Hf": 0.62, "Dy": 0.0, "Cs": 0.0}, "threshold_shift_V": 0.561, "largest_force_left_eV_per_angstrom": 0.062, "dopants": {"Cs": {"effective_coordination_number": 9.19, "oxygen_bond_angstrom": 3.319, "share_of_its_oxygens_on_Si": 0.5, "share_of_its_oxygens_on_Hf": 0.55}, "Dy": {"effective_coordination_number": 5.13, "oxygen_bond_angstrom": 2.227, "share_of_its_oxygens_on_Si": 0.43, "share_of_its_oxygens_on_Hf": 0.52}}, "Si_O_Si_bridges": 44, "oxygens_on_one_Si": 8, "O_O_bonds": 0}, "structure_from_the_learned_potentials": {"cell_angstrom": [10.5, 10.5, 30.0], "elements": "O Si O O O Si Si Si Si O O Si O O Si O O Si O O O Si O O O O O Si Si Si O O O O O Si O Si O Si O O O Si Si O O O Si Si O O Si O Si O O O O O O Si O O Si O O O O O O Si Hf O O Hf O Hf O Hf O O Hf O Hf O O O O O Hf Hf Hf O O Hf O O O Hf O Hf O Hf O O O O Hf Hf Hf Hf O Hf O O O Hf O O O O O Hf O Hf O O O O Hf O O O O Hf O O O O O Hf O O O O Dy O O O O Dy O Dy O Dy Cs O Dy Cs Dy O", "tags": "000101101000011110101101111000110100010111000001100111101000011001010111222211211122221111112221221122221111221112222112212122111112211121222211111111111111111111", "positions_angstrom": [[9.705, 2.914, 5.494], [5.353, 4.503, 6.904], [2.316, 9.972, 6.018], [6.256, 3.576, 10.783], [0.91, 6.389, 7.834], [9.348, 5.801, 12.132], [5.52, 8.777, 11.0], [0.956, 6.766, 6.235], [0.778, 4.247, 10.775], [6.154, 0.969, 8.1], [7.594, 1.298, 5.932], [10.492, 2.656, 8.644], [0.578, 3.699, 7.548], [6.928, 8.496, 10.228], [5.06, 2.578, 11.252], [1.671, 7.416, 10.133], [2.183, 9.966, 10.392], [9.18, 1.547, 6.27], [5.874, 1.609, 12.296], [6.654, 5.392, 6.525], [5.043, 8.641, 15.162], [2.516, 8.46, 11.028], [1.204, 1.643, 9.022], [0.397, 0.649, 13.155], [9.44, 6.738, 13.452], [5.83, 8.587, 12.575], [8.71, 4.439, 12.691], [7.882, 5.614, 7.53], [3.874, 9.891, 6.555], [2.011, 6.292, 9.02], [0.349, 5.548, 11.618], [6.267, 6.127, 10.178], [5.508, 2.968, 6.387], [0.933, 3.065, 11.839], [10.183, 0.298, 5.92], [0.75, 9.684, 6.484], [4.953, 0.424, 5.852], [7.549, 7.087, 9.828], [9.308, 1.839, 7.869], [6.217, 8.906, 14.102], [10.175, 0.102, 10.544], [3.973, 3.319, 12.138], [0.666, 5.363, 5.412], [6.073, 1.426, 6.534], [3.725, 6.947, 6.717], [9.153, 5.271, 6.686], [5.13, 4.514, 8.525], [1.957, 4.833, 9.769], [7.054, 1.285, 13.324], [10.303, 4.247, 6.227], [4.221, 5.457, 6.26], [10.066, 3.616, 9.853], [0.969, 0.074, 9.498], [9.188, 9.168, 12.559], [6.309, 4.626, 9.603], [3.804, 10.355, 8.119], [8.472, 1.135, 12.466], [2.442, 7.147, 5.781], [4.506, 8.368, 6.48], [0.769, 9.697, 8.117], [0.193, 8.203, 6.018], [9.131, 8.249, 13.908], [7.598, 8.171, 14.487], [7.91, 7.113, 8.181], [4.909, 0.551, 9.069], [5.302, 10.23, 10.379], [7.689, 4.542, 8.752], [4.435, 1.904, 9.894], [3.37, 6.848, 8.314], [4.093, 8.053, 10.807], [8.682, 6.603, 10.864], [9.752, 0.116, 12.117], [0.964, 6.606, 24.15], [0.955, 2.604, 22.582], [0.963, 5.129, 22.766], [4.461, 1.352, 24.162], [4.449, 9.226, 18.644], [2.391, 10.455, 18.279], [2.713, 5.455, 24.582], [1.013, 2.663, 20.438], [4.624, 6.456, 19.054], [6.122, 3.596, 16.598], [6.211, 4.015, 23.056], [6.213, 0.204, 24.588], [0.96, 1.349, 24.162], [7.959, 10.382, 22.768], [2.716, 9.09, 20.916], [4.407, 3.83, 18.822], [2.685, 1.405, 19.868], [1.243, 3.085, 14.697], [7.58, 2.308, 16.811], [4.407, 2.526, 20.419], [7.962, 6.605, 24.152], [4.458, 7.853, 22.574], [0.961, 10.384, 22.76], [7.982, 4.17, 20.33], [2.71, 2.646, 24.536], [7.957, 2.605, 22.576], [1.234, 3.796, 18.715], [6.413, 10.305, 18.774], [6.214, 7.895, 24.53], [7.961, 1.354, 24.16], [4.462, 10.38, 22.773], [2.711, 4.013, 23.06], [7.795, 3.741, 18.447], [6.14, 3.738, 20.953], [9.662, 9.116, 20.927], [9.846, 3.893, 20.951], [6.211, 9.267, 23.058], [9.71, 9.27, 23.046], [4.298, 7.965, 20.389], [2.822, 5.123, 19.016], [5.664, 1.087, 19.993], [4.462, 6.6, 24.157], [2.705, 7.898, 24.527], [9.704, 2.65, 24.538], [7.957, 7.855, 22.567], [0.894, 7.848, 20.48], [2.743, 3.825, 20.949], [9.712, 5.46, 24.58], [4.461, 5.129, 22.767], [7.47, 2.301, 14.502], [9.712, 7.9, 24.517], [6.02, 4.968, 18.066], [4.458, 2.601, 22.577], [2.71, 9.266, 23.052], [2.592, 5.997, 17.29], [10.235, 1.197, 20.414], [2.458, 6.606, 20.318], [6.179, 8.74, 20.78], [8.108, 7.704, 20.421], [9.713, 0.206, 24.578], [6.212, 5.454, 24.58], [2.747, 9.339, 16.491], [5.926, 6.331, 16.733], [9.719, 10.403, 19.106], [2.707, 0.203, 24.581], [7.266, 5.96, 19.745], [7.961, 5.132, 22.765], [0.964, 7.854, 22.564], [6.208, 2.646, 24.531], [9.71, 4.017, 23.061], [8.151, 1.006, 18.434], [0.878, 9.026, 18.857], [3.174, 0.491, 14.047], [9.83, 6.687, 20.072], [9.7, 2.864, 13.811], [0.559, 0.77, 17.814], [6.476, 0.017, 14.177], [9.424, 2.798, 16.14], [3.003, 1.426, 17.074], [4.144, 7.525, 16.989], [6.176, 0.65, 16.983], [1.08, 2.649, 16.791], [8.042, 8.965, 18.859], [4.378, 0.311, 15.745], [9.896, 6.429, 16.961], [10.179, 8.717, 15.007], [1.626, 9.481, 14.324], [5.979, 5.111, 13.87], [2.394, 2.234, 13.097], [2.114, 8.446, 12.572]]}, "structure_after_r2SCAN": {"cell_angstrom": [10.5, 10.5, 30.0], "elements": "O Si O O O Si Si Si Si O O Si O O Si O O Si O O O Si O O O O O Si Si Si O O O O O Si O Si O Si O O O Si Si O O O Si Si O O Si O Si O O O O O O Si O O Si O O O O O O Si Hf O O Hf O Hf O Hf O O Hf O Hf O O O O O Hf Hf Hf O O Hf O O O Hf O Hf O Hf O O O O Hf Hf Hf Hf O Hf O O O Hf O O O O O Hf O Hf O O O O Hf O O O O Hf O O O O O Hf O O O O Dy O O O O Dy O Dy O Dy Cs O Dy Cs Dy O", "tags": "000101101000011110101101111000110100010111000001100111101000011001010111222211211122221111112221221122221111221112222112212122111112211121222211111111111111111111", "positions_angstrom": [[9.705, 2.914, 5.494], [5.353, 4.503, 6.904], [2.316, 9.972, 6.018], [6.311, 3.576, 10.752], [0.91, 6.389, 7.834], [9.402, 5.951, 12.115], [5.518, 8.782, 10.944], [0.956, 6.766, 6.235], [0.745, 4.29, 10.716], [6.154, 0.969, 8.1], [7.594, 1.298, 5.932], [10.492, 2.656, 8.644], [0.578, 3.699, 7.548], [6.867, 8.544, 10.073], [5.1, 2.605, 11.205], [1.673, 7.426, 10.123], [2.202, 9.976, 10.378], [9.18, 1.547, 6.27], [5.914, 1.658, 12.268], [6.654, 5.392, 6.525], [5.154, 8.786, 15.006], [2.522, 8.468, 11.016], [1.204, 1.643, 9.022], [0.48, 0.698, 13.06], [9.681, 6.895, 13.406], [5.945, 8.538, 12.481], [8.735, 4.622, 12.706], [7.882, 5.614, 7.53], [3.874, 9.891, 6.555], [2.011, 6.292, 9.02], [0.352, 5.617, 11.517], [6.301, 6.137, 10.198], [5.508, 2.968, 6.387], [0.86, 3.118, 11.79], [10.183, 0.298, 5.92], [0.75, 9.684, 6.484], [4.953, 0.424, 5.852], [7.549, 7.133, 9.81], [9.308, 1.839, 7.869], [6.364, 8.944, 13.976], [10.186, 0.098, 10.484], [4.013, 3.39, 12.052], [0.666, 5.363, 5.412], [6.073, 1.426, 6.534], [3.725, 6.947, 6.717], [9.153, 5.271, 6.686], [5.13, 4.514, 8.525], [1.966, 4.824, 9.742], [7.177, 1.359, 13.197], [10.303, 4.247, 6.227], [4.221, 5.457, 6.26], [10.033, 3.646, 9.814], [0.991, 0.071, 9.474], [9.175, 9.294, 12.544], [6.317, 4.647, 9.594], [3.804, 10.355, 8.119], [8.575, 1.285, 12.308], [2.442, 7.147, 5.781], [4.506, 8.368, 6.48], [0.769, 9.697, 8.117], [0.193, 8.203, 6.018], [9.227, 8.365, 13.882], [7.695, 8.156, 14.422], [7.91, 7.113, 8.181], [4.909, 0.551, 9.069], [5.256, 10.263, 10.415], [7.689, 4.542, 8.752], [4.445, 1.924, 9.868], [3.37, 6.848, 8.314], [4.093, 8.052, 10.786], [8.682, 6.77, 10.892], [9.805, 0.193, 12.053], [1.17, 6.868, 23.862], [1.161, 2.865, 22.294], [1.17, 5.391, 22.478], [4.668, 1.614, 23.874], [4.631, 9.425, 18.388], [2.591, 10.645, 18.074], [2.919, 5.717, 24.294], [1.209, 2.894, 20.171], [4.816, 6.65, 18.83], [6.283, 3.777, 16.396], [6.417, 4.277, 22.768], [6.42, 0.465, 24.301], [1.166, 1.61, 23.874], [8.166, 10.644, 22.48], [2.918, 9.344, 20.622], [4.575, 4.036, 18.55], [2.875, 1.644, 19.624], [1.394, 3.184, 14.485], [7.733, 2.489, 16.591], [4.605, 2.76, 20.144], [8.168, 6.866, 23.865], [4.664, 8.114, 22.287], [1.168, 10.646, 22.473], [8.19, 4.398, 20.07], [2.916, 2.907, 24.248], [8.163, 2.867, 22.288], [1.424, 4.015, 18.451], [6.614, 10.506, 18.531], [6.42, 8.157, 24.242], [8.167, 1.615, 23.872], [4.669, 10.642, 22.485], [2.918, 4.275, 22.772], [8.0, 3.943, 18.206], [6.33, 3.994, 20.663], [9.856, 9.354, 20.639], [10.057, 4.128, 20.674], [6.417, 9.528, 22.77], [9.917, 9.531, 22.758], [4.49, 8.199, 20.118], [3.008, 5.335, 18.77], [5.834, 1.308, 19.72], [4.668, 6.861, 23.869], [2.911, 8.159, 24.239], [9.91, 2.911, 24.25], [8.163, 8.116, 22.28], [1.08, 8.068, 20.208], [2.939, 4.082, 20.671], [9.919, 5.722, 24.292], [4.667, 5.39, 22.479], [7.591, 2.369, 14.376], [9.918, 8.162, 24.229], [6.208, 5.174, 17.851], [4.664, 2.863, 22.289], [2.916, 9.528, 22.764], [2.773, 6.178, 17.034], [10.456, 1.416, 20.091], [2.651, 6.852, 20.046], [6.387, 8.996, 20.485], [8.306, 7.937, 20.132], [9.919, 0.467, 24.29], [6.418, 5.715, 24.293], [2.914, 9.516, 16.306], [6.106, 6.514, 16.514], [9.916, 10.606, 18.806], [2.913, 0.465, 24.293], [7.477, 6.19, 19.469], [8.167, 5.394, 22.477], [1.17, 8.116, 22.276], [6.415, 2.908, 24.243], [9.916, 4.279, 22.773], [8.319, 1.214, 18.22], [1.081, 9.23, 18.593], [3.264, 0.545, 13.864], [10.026, 6.905, 19.817], [9.804, 2.99, 13.671], [0.75, 0.919, 17.495], [6.705, 0.033, 14.001], [9.594, 2.988, 15.947], [3.202, 1.597, 16.851], [4.305, 7.697, 16.782], [6.348, 0.83, 16.747], [1.274, 2.817, 16.569], [8.252, 9.16, 18.557], [4.53, 0.449, 15.529], [10.018, 6.413, 16.727], [10.23, 8.905, 14.986], [1.715, 9.581, 14.282], [5.935, 5.198, 13.721], [2.433, 2.242, 12.898], [2.131, 8.455, 12.561]]}, "notes_on_the_results": {"known_limit": "Where our DFT code holds a lanthanide's 4f shell in the core, it uses pslibrary's PAW files with an added f projector. That projector was set by agreement with VASP, so a repeat in VASP isn't wholly independent. "}, "run_times": ["melt and quench of 2 cells with the learned potential PET-MAD, 64 runs (162 atoms): 1,912 to 5,877 s each on 4 vCPUs (AMD EPYC, Intel Xeon).", "r²SCAN relaxation in our DFT code, 126 runs (162 atoms): 134 to 1,678 s each on 16 vCPUs (AMD EPYC, Intel Xeon).", "HSE06 single point in our DFT code, 4 runs (162 atoms): 499 to 772 s each on 16 vCPUs (AMD EPYC)."]}